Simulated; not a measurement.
{"formula": "ScTaO4", "space_group": "P2/c", "property": "electric field gradients and quadrupole couplings", "method": {"name": "r²SCAN", "program": "dft", "known_error": "In our tests on 74 crystals, 83 quadrupole couplings of various elements lay typically 10% from the measured ones, and within 25% four times in five, though small ones can be far off."}, "notes": ["The gradients are for atoms at rest. Vzz is the tensor's principal value of largest size. A coupling is the size of eQVzz/h, for the isotope's tabulated quadrupole moment Q (Stone, IAEA, INDC(NDS)-0833, 2021). A site's number counts its element's sites in the structure's order.", "Spin–orbit coupling is left out, which can move the gradients at and beside Ta. In our tests it moved some heavy elements' by next to nothing, and Bi's in Bi₂Se₃ by over half.", "The remaining notes are on the crystal's structure and ground state.", "In a wide-gap oxide of Ti, V, Nb, Ta, Mo or W, the gap in r²SCAN is typically 0 to 15% below the measured edge of absorption, by our tests."], "caution": "The crystal's structure or ground state is in some doubt; see the notes after the results.", "values": {"sites": {"Sc": {"Vzz_1e21_V_per_m2": 1.94, "asymmetry": 0.66, "Vzz_axis": "along b", "isotope": "45Sc", "quadrupole_coupling_size_MHz": 10.3, "highest_NQR_line_MHz": 2.11}, "Ta": {"Vzz_1e21_V_per_m2": 13.7, "asymmetry": 0.52, "isotope": "181Ta", "quadrupole_coupling_size_MHz": 1047, "highest_NQR_line_MHz": 218}, "O1": {"Vzz_1e21_V_per_m2": -1.65, "asymmetry": 0.41, "isotope": "17O", "quadrupole_coupling_size_MHz": 1.02, "highest_NQR_line_MHz": 0.297}, "O2": {"Vzz_1e21_V_per_m2": -2.29, "asymmetry": 0.15, "isotope": "17O", "quadrupole_coupling_size_MHz": 1.42, "highest_NQR_line_MHz": 0.424}}}, "structure": {"cell": {"a": 4.807, "b": 5.69, "c": 5.11, "beta": 91.42}, "sites": [["Sc", "2e", 0, 0.1771, 0.25], ["Ta", "2f", 0.5, 0.6778, 0.25], ["O", "4g", 0.2358, 0.1159, 0.5944], ["O", "4g", 0.2824, 0.3932, 0.0646]], "relaxed_in": "r²SCAN", "starting_structure": "a calculated one from the Materials Project"}, "ground_state": {"method": "r²SCAN", "program": "dft", "energy_above_hull_meV_per_atom": 0, "magnetic_order": "none"}, "notes_on_the_results": {"notes": ["The remaining notes are on the crystal's structure and ground state.", "Learned potentials relaxed some other structures of this formula and put them higher, and DFT didn't calculate them, so one may still be lower."]}, "run_times": {"this_property": ["r²SCAN single point with electric field gradients (12 atoms, 300 k-points): 19 s on 4 vCPUs (Intel Xeon)."]}}